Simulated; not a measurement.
{"formula": "RhIr5Ga6", "space_group": "Cmmm", "property": "plasma frequency and Fermi velocity", "method": {"name": "r²SCAN", "program": "The DFT code and BoltzTraP2 26.3.1", "known_error": "In our tests on 28 metals, its plasma frequencies missed the measured ones by 13% in the median and were mostly too high, most of all in the magnets Fe and FeSn, at 1.7 and 2.6 times the measured."}, "notes": ["BoltzTraP2 interpolated the bands from 3702 irreducible k-points. The sums over the Fermi surface are at 300 K, without spin–orbit coupling. The plasma frequency is Drude's, unscreened. All electrons are taken to have one mean free path λ, which isn't calculated. Correlations that make electrons heavier are left out."], "values": {"plasma_frequency_eV": 4.74, "rms_fermi_velocity_1e5_m_per_s": 6.31, "resistivity_times_mean_free_path_1e-16_ohm_m2": 17.6, "lowest_plasma_frequency_eV": 4.55, "highest_plasma_frequency_eV": 4.85, "resistivity_times_mean_free_path_along_best_axis_1e-16_ohm_m2": 16.4, "resistivity_times_mean_free_path_along_worst_axis_1e-16_ohm_m2": 18.2}, "structure": {"cell": {"a": 4.278, "b": 12.832, "c": 6.035}, "sites": [["Rh", "2a", 0, 0, 0], ["Ir", "2d", 0, 0, 0.5], ["Ir", "4i", 0, 0.3333, 0], ["Ir", "4j", 0, 0.3331, 0.5], ["Ga", "4l", 0, 0.5, 0.2479], ["Ga", "8n", 0, 0.1658, 0.2487]], "relaxed_in": "r²SCAN", "starting_structure": "a calculated one from the Alexandria database"}, "ground_state": {"method": "r²SCAN", "program": "dft", "energy_above_hull_meV_per_atom": 7, "magnetic_order": "none"}, "notes_on_the_results": {"notes": ["The plasma frequency is 4.85 eV along a, 4.81 along b and 4.55 along c, with a root mean square of 4.74. On their own k-mesh, these sums have 0.30 states per eV and atom at the Fermi level.", "The resistivity times λ is 16.4 × 10⁻¹⁶ Ω m² along a, 18.2 along b and 18.2 along c, with a harmonic mean of 17.6."]}, "run_times": {"this_property": ["r²SCAN single point with band energies, 13 runs (12 atoms, 270 k-points): from 10 s (bands at 88 k-points) to 27 s (bands at 925 k-points) on 16 vCPUs (AMD EPYC), summing to 4.3 min.", "BoltzTraP2, band interpolation and Boltzmann transport, 4 runs (12 atoms, 9 bands): from 16 s (88 irreducible k-points) to 29 s (1,368 irreducible k-points) on 4 vCPUs (Intel Xeon), summing to 78 s.", "BoltzTraP2, band interpolation and Boltzmann transport (12 atoms, 9 bands, 3,702 irreducible k-points): 67 s on 32 vCPUs (AMD EPYC).", "Together these used 1.8 vCPU-hours."]}}